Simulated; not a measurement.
{"formula": "HgCdS2", "space_group": "Pmn2_1", "property": "point defect", "of": {"defect": "In on Cd's site"}, "method": {"name": "r²SCAN+rVV10 supercell at one k-point, searched from several starting structures in PBEsol, corrected for its size, and set against HSE06's band edges", "program": "VASP 6.6.1, with our DFT code for the band edges and the permittivity, and pydefect 0.10.1 for the correction", "known_error": "Twenty donors' levels were 0.15 eV from measured ones on average, but the seven deeper than 0.1 eV were 0.4 off and the worst 1.4; formation energies were 0.5 eV off for Schottky and Frenkel pairs, nearly all in halides, and a like calculation of neutral oxygen vacancies was 0.8 eV off."}, "notes": ["Charges from +1 to −1 were calculated, in a supercell of 48 atoms whose images lie 9.9 Å apart. There, at one mean-value k-point, away from Γ, VASP relaxed nine defect structures with PBEsol, and then, with r²SCAN+rVV10, the best at each charge that the defect held. A relaxation stops, often at its first step in the second functional, once it is predicted to gain under 4 meV more in the first or 8 meV in the second, and that gain is counted. One that runs out of steps may have up to 50 meV left. The size correction (after Kumagai and Oba) uses a static permittivity of 12.4 to 14.1 by axis.", "Only the nearest neighbours are listed, so longer bonds may be left out.", "The remaining notes are on the crystal's structure and ground state.", "Without spin–orbit coupling, a narrow gap in r²SCAN+rVV10 of a compound of Sb, Te, Hg or Tl can be too wide as well as too narrow."], "caution": "Some of these results are doubtful; see the notes after them.", "structure": {"cell": {"a": 4.162, "b": 7.18, "c": 6.78}, "sites": [["Hg", "2a", 0, 0.0849, 0], ["Cd", "2a", 0, 0.4174, 0.4981], ["S", "2a", 0, 0.0846, 0.6222], ["S", "2a", 0, 0.4207, 0.1242]], "relaxed_in": "r²SCAN+rVV10", "starting_structure": "a calculated one from the Alexandria database"}, "values": {"host_band_gap_eV": 1.24, "stable_charges": [1, 0], "transition_levels": [{"charges": "+1/0", "above_valence_band_eV": 1.23, "below_conduction_band_eV": 0.01, "kind": "shallow donor"}], "formation_energy_with_fermi_level_at_valence_band_top_eV": {"+1": -0.98, "0": 0.25}, "formation_energy_with_fermi_level_in_mid_gap_eV": -0.36, "growth_for_these_energies": {"favours_the_defect": "most", "chemical_potentials_from_elements_at_0_K_eV": {"In": -1.36, "Cd": -1.09}, "in_equilibrium_with": ["the phases into which the crystal would decompose, in its place", "elemental Hg", "solid HgS from the Materials Project", "solid CdIn₂S₄ from the Materials Project"]}}, "ground_state": {"method": "r²SCAN+rVV10", "program": "our DFT code", "energy_above_hull_meV_per_atom": 25, "magnetic_order": "none"}, "notes_on_the_results": {"notes": ["Aligned by the mean electrostatic potential, HSE06's valence-band top lies 0.35 eV below r²SCAN+rVV10's, and its conduction-band bottom 0.29 eV above r²SCAN+rVV10's, whose gap is 0.61 eV with the supercell's settings. These values leave out spin–orbit coupling, which narrows the ground state's gap by 0.02 eV. Unless it is said below, a deep level stays put while those edges move, so its depth changes by that edge's shift.", "The level (+1/0) is shallow: no deeper state of its electron was found by a search that began in PBEsol, and a hydrogen-like model with a calculated band mass of 0.11 free-electron masses binds it by under 0.01 eV.", "At a charge of +1, it has 4 S at 2.46 Å, where Cd had 4 S at 2.53 Å.", "These energies put the crystal 25 meV per atom above its competing phases of other formulas, which is within the functional's error, so it is taken as level with them, which narrows the chemical potentials' range or fixes them.", "At a charge of −1 the extra electrons spread widely from each of the search's usual starting structures that settled in PBEsol, whose conduction band lies too low. So four distorted starting structures were relaxed again at a k-point where that band lies 0.94 eV higher. The lowest structure that kept those electrons localised was relaxed in r²SCAN+rVV10 at the usual k-point, and kept them there too.", "With the Fermi level at the valence-band top, the formation energy is 3.44 eV at a charge of −1. By these runs that charge is never stable, and in a larger cell the defect may not keep it.", "With the Fermi level less than 0.98 eV above the valence-band top its energy is below zero, so it would form until it had pushed the Fermi level back."]}, "run_times": {"this_property": ["Our DFT code, r²SCAN single point, 2 runs (8 atoms): 9 s (54 k-points) and 19 s (180 k-points) on 4 vCPUs (AMD EPYC).", "Our DFT code, r²SCAN single point with band energies (8 atoms, 128 k-points, bands at 142 k-points): 17 s on 16 vCPUs (AMD EPYC).", "Our DFT code, r²SCAN single point with band energies, 2 runs (8 atoms, bands at 4 k-points): 15 s (108 k-points) and 17 s (128 k-points) on 4 vCPUs (AMD EPYC).", "Our DFT code, HSE06 single point (8 atoms, 108 k-points): 58 s on 16 vCPUs (AMD EPYC).", "Our DFT code, r²SCAN DFPT Γ-point phonons, permittivity and Born charges with their ground state (8 atoms, 180 k-points, further k-points of its own for the field's response): 65 s on 16 vCPUs (AMD EPYC).", "pydefect, finite-size charge corrections, 9 runs: 2 s each on 4 vCPUs (AMD EPYC), summing to 18 s.", "Its runs, timed or not, include those on the perfect crystal, and any on an element, but not those behind its hull of competing phases."]}}